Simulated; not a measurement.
{"material": "MgSe/InP on InP(110)", "family": "junctions between semiconductors of different families", "design": {"substrate": "InP", "face": "110", "first": "MgSe", "second": "InP"}, "junction": "MgSe/InP on InP(110)", "substrate": "InP", "face": "110", "method": "VASP. Each layer is strained to the substrate's lattice and relaxed in r²SCAN+rVV10. Its band edges are HSE06's, plus the shift that spin–orbit coupling gives the valence edge in r²SCAN. A superlattice of the two, relaxed in r²SCAN, lines them up. An alloy's conduction edge is the centre of its lowest unfolded valley.", "check_against_measurements": {"summary": "Against 14 measured junctions between families, the barrier for holes missed by 0.38 eV on average and by up to 0.75. Ten have germanium or its tin alloy as one side, six of them from one laboratory, and all ten steps came out too large in size. Only two join a III–V to a II–VI, and both came out about 0.2 eV too small. The other two, with silicon and copper chloride, came out 0.6 eV too small, and silicon-rich layers were left out of these rules after that was seen. Ten were measured on (001), where the offset depends on the interface's make-up, and all were calculated on (110). Barriers for electrons missed by 0.34 on average, their changes were no better than predicting none, and the gaps weren't scored.", "properties": {"barrier for holes": {"bar": "missed, with values 0.38 eV off on average against a bar of 0.34, though its error in a change is 0.17 where predicting no change has 0.49", "least_change_taken_as_resolved": "0.65 eV"}}, "failed": {"barrier for electrons": "an error in a change of 0.34 eV, against a bar of 0.17 and 0.33 for predicting no change"}}, "limits": "The atoms are at rest and the interfaces abrupt. Each layer is taken as coherent and uniform, whether or not it could be grown so. This method's gaps are mostly too small, by up to about 0.3 eV in cubic III–V compounds, 0.5 in cubic II–VI ones and 0.9 in ZnO, so it can close a narrow gap that is really open. Real interfaces between families mix and dope each other, which is left out.", "definition": "A barrier is the step in energy that a carrier meets in passing from the first layer into the second, as the mean of the superlattice's two interfaces. For electrons it is the second layer's conduction edge less the first's, and for holes the first layer's valence edge less the second's.", "barriers_eV": {"HSE06": {"electrons": -0.768, "holes": -1.464}, "HSE06 with spin–orbit coupling": {"electrons": -0.768, "holes": -1.381}}, "alignment_as_calculated": "of type I, with both carriers in the second layer", "first_layer": {"material": "MgSe", "cell": "four atoms", "unstrained_a_by_Vegards_law_A": 5.934, "mean_strain_in_plane_percent": -0.83, "strain_along_growth_axis_percent": 0.78, "mean_tensile_stress_in_plane_GPa": -0.6, "mean_bond_lengths_A": {"Mg–Se": 2.562}, "band_gap_eV": {"HSE06": 3.644, "HSE06 with spin–orbit coupling": 3.533}, "HSE06_valleys_above_conduction_edge_eV": {"Γ": [-0.0], "X": [0.62, 0.62, 0.6], "Δ": [0.81, 0.81, 0.79], "L": [1.65, 1.65, 1.58, 1.58]}, "r2SCAN_splitting_of_top_two_valence_bands_eV": 0.054, "structure_before_relaxing": {"cell_A": [[4.161, 0.0, 0.0], [0.0, 5.885, 0.0], [0.0, 0.0, 4.217]], "symbols": ["Mg", "Se", "Mg", "Se"], "positions_A": [[0.0, 0.0, 1.054], [0.0, 1.471, 3.163], [2.081, 2.942, 3.163], [2.081, 4.414, 1.054]]}, "structure_after_relaxing": {"cell_A": [[4.161, 0.0, 0.0], [0.0, 5.885, 0.0], [0.0, 0.0, 4.229]], "symbols": ["Mg", "Se", "Mg", "Se"], "positions_A": [[-0.0, 0.008, 1.057], [0.0, 1.463, 3.172], [2.081, 2.95, 3.172], [2.081, 4.406, 1.057]]}}, "second_layer": {"material": "InP", "cell": "four atoms", "unstrained_a_by_Vegards_law_A": 5.885, "mean_strain_in_plane_percent": 0.0, "strain_along_growth_axis_percent": -0.0, "mean_tensile_stress_in_plane_GPa": -0.0, "mean_bond_lengths_A": {"In–P": 2.548}, "band_gap_eV": {"HSE06": 1.411, "HSE06 with spin–orbit coupling": 1.384}, "HSE06_valleys_above_conduction_edge_eV": {"Γ": [0.0], "L": [0.81, 0.81, 0.81, 0.81], "X": [0.97, 0.97, 0.97], "Δ": [1.04, 1.04, 1.04]}, "r2SCAN_splitting_of_top_two_valence_bands_eV": 0.0, "structure_before_relaxing": {"cell_A": [[4.161, 0.0, 0.0], [0.0, 5.885, 0.0], [0.0, 0.0, 4.161]], "symbols": ["In", "P", "In", "P"], "positions_A": [[0.0, 0.0, 1.04], [0.0, 1.471, 3.121], [2.081, 2.942, 3.121], [2.081, 4.414, 1.04]]}, "structure_after_relaxing": {"cell_A": [[4.161, 0.0, 0.0], [0.0, 5.885, 0.0], [0.0, 0.0, 4.161]], "symbols": ["In", "P", "In", "P"], "positions_A": [[0.0, 0.0, 1.04], [0.0, 1.471, 3.121], [2.081, 2.942, 3.121], [2.081, 4.414, 1.04]]}}, "superlattice_before_relaxing": {"cell_A": [[4.161, 0.0, 0.0], [0.0, 5.885, 0.0], [0.0, 0.0, 33.56]], "symbols": ["Mg", "Se", "Mg", "Se", "Mg", "Se", "Mg", "Se", "Mg", "Se", "Mg", "Se", "Mg", "Se", "Mg", "Se", "In", "P", "In", "P", "In", "P", "In", "P", "In", "P", "In", "P", "In", "P", "In", "P"], "positions_A": [[0.0, 0.008, 1.057], [0.0, 1.463, 3.172], [2.081, 2.95, 3.172], [2.081, 4.406, 1.057], [0.0, 0.008, 5.286], [0.0, 1.463, 7.4], [2.081, 2.95, 7.4], [2.081, 4.406, 5.286], [0.0, 0.008, 9.515], [0.0, 1.463, 11.629], [2.081, 2.95, 11.629], [2.081, 4.406, 9.515], [0.0, 0.008, 13.743], [0.0, 1.463, 15.858], [2.081, 2.95, 15.858], [2.081, 4.406, 13.743], [0.0, 0.0, 17.955], [0.0, 1.471, 20.036], [2.081, 2.942, 20.036], [2.081, 4.414, 17.955], [0.0, 0.0, 22.116], [0.0, 1.471, 24.197], [2.081, 2.942, 24.197], [2.081, 4.414, 22.116], [0.0, 0.0, 26.278], [0.0, 1.471, 28.358], [2.081, 2.942, 28.358], [2.081, 4.414, 26.278], [0.0, 0.0, 30.439], [0.0, 1.471, 32.52], [2.081, 2.942, 32.52], [2.081, 4.414, 30.439]]}, "superlattice_after_relaxing": {"cell_A": [[4.161, 0.0, 0.0], [0.0, 5.885, 0.0], [0.0, 0.0, 33.56]], "symbols": ["Mg", "Se", "Mg", "Se", "Mg", "Se", "Mg", "Se", "Mg", "Se", "Mg", "Se", "Mg", "Se", "Mg", "Se", "In", "P", "In", "P", "In", "P", "In", "P", "In", "P", "In", "P", "In", "P", "In", "P"], "positions_A": [[0.0, 0.015, 1.056], [0.0, 1.427, 3.2], [2.081, 2.906, 3.198], [2.081, 4.389, 1.099], [0.0, -0.025, 5.303], [0.0, 1.437, 7.407], [2.081, 2.921, 7.403], [2.081, 4.376, 5.295], [-0.0, -0.021, 9.512], [-0.0, 1.434, 11.62], [2.081, 2.918, 11.612], [2.081, 4.379, 9.508], [-0.0, -0.036, 13.717], [-0.0, 1.446, 15.816], [2.081, 2.958, 15.858], [2.081, 4.37, 13.715], [-0.0, -0.054, 18.043], [-0.0, 1.524, 20.032], [2.081, 2.997, 20.014], [2.081, 4.405, 17.898], [-0.0, 0.042, 22.112], [-0.0, 1.512, 24.196], [2.081, 2.984, 24.195], [2.081, 4.453, 22.111], [0.0, 0.042, 26.28], [0.0, 1.511, 28.364], [2.081, 2.985, 28.362], [2.081, 4.454, 26.279], [0.0, 0.055, 30.461], [0.0, 1.462, 32.577], [2.081, 2.888, 32.432], [2.081, 4.466, 30.443]]}, "run_times": ["r²SCAN+rVV10 relaxation of a strained layer in VASP, 2 runs (4 atoms): 53 to 126 s each on 16 vCPUs (Intel Xeon).", "r²SCAN and HSE06 levels of a strained layer in VASP, 2 runs (4 atoms): 70 to 90 s each on 16 vCPUs (Intel Xeon).", "r²SCAN levels of a strained layer, without and with spin–orbit coupling, in VASP, 2 runs (4 atoms): 43 to 52 s each on 16 vCPUs (Intel Xeon).", "r²SCAN relaxation of the superlattice in VASP (32 atoms): 681 s on 16 vCPUs (Intel Xeon)."]}